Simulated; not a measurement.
{"formula": "CaGa", "space_group": "I4/mmm", "property": "Bader charges", "method": {"name": "r²SCAN, with Bader's analysis of the density", "program": "our DFT code", "known_error": "In our tests on over 100 crystals, our DFT code's and VASP's mean charges of an element differed by 0.01 e in the median, and by about 0.3 e at most, in perchlorates, where our DFT code's match a calculation with all the electrons."}, "notes": ["A Bader charge is not an oxidation state: in a salt it's usually smaller, and in an alloy it also counts how the atoms share the space.", "Our own script averages the atoms' charges, and gives any maximum of the density on a bond between two like atoms of a non-metal or metalloid to those atoms.", "Electrons between the atoms, as in an electride, count as an atom's unless the density has a maximum there."], "values": {"mean_charges_e": {"Ca": 1.29, "Ga": -1.29}, "mean_basin_volumes_Å3": {"Ca": 15.3, "Ga": 32.7}}, "structure": {"cell": {"a": 6.843, "c": 8.201}, "sites": [["Ca", "4d", 0, 0.5, 0.25], ["Ca", "4e", 0, 0, 0.1958], ["Ga", "8h", 0.3015, 0.3015, 0]], "relaxed_in": "r²SCAN", "starting_structure": "a calculated one from the Alexandria database"}, "ground_state": {"method": "r²SCAN", "program": "our DFT code", "energy_above_hull_meV_per_atom": 24, "magnetic_order": "none"}, "notes_on_the_results": {"notes": ["The remaining notes are on the crystal's structure and ground state.", "The crystal lies 24 meV per atom above another structure of this formula, one from the Materials Project in space group Cmcm."]}, "run_times": {"this_property": ["Our DFT code, r²SCAN single point with Bader charges (8 atoms, 8×8×8 k-mesh): 22 s on 4 vCPUs (Intel Xeon)."]}}